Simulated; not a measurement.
{"formula": "ScTaS4", "space_group": "P2/m", "property": "infrared spectrum", "method": {"name": "r²SCAN+rVV10, from the harmonic vibrations at Γ and the Born charges, with the response to a field in r²SCAN", "program": "dft", "known_error": "In our tests of r²SCAN on 200 measured infrared and Raman lines of 41 crystals, half of the frequencies were within 1.6% and nine in ten within 7%, soft ones worst, but no intensity was compared with a measurement."}, "notes": ["By symmetry, the optical modes are 4Ag + 2Bg, seen in Raman spectra alone; and 3Au + 6Bu, seen in infrared spectra alone.", "Only a few kinds of bond are examined in naming a mode's motion, so it may also stretch others.", "The lines are at their harmonic, transverse frequencies, and a negative one is imaginary. Stability away from Γ wasn't calculated. Intensities are areas, averaged over directions and for a mole of the formula as it's written. A relative one has the largest as 100, and is null where symmetry forbids the line. Brackets give the direction of the field that is absorbed. Only the main shares of the kinetic energy are given.", "The values leave out spin–orbit coupling."], "caution": "Some of these results are doubtful; see the notes after them.", "values": {"infrared_active_lines": 9, "strongest_line_cm-1": null, "as_calculated_for_the_unstable_structure": {"strongest_line_cm-1": null, "its_intensity_km_per_mol": null, "total_intensity_km_per_mol": 5849, "highest_polar_longitudinal_frequency_cm-1": 376, "lines": [{"frequency_cm-1": -116, "symmetry": "Au (∥ b)", "relative_intensity": 100, "raman_active": false, "kinetic_energy": "S 50%, Ta 44%", "motion": "stretches Ta–S"}, {"frequency_cm-1": 82, "symmetry": "Bu (⊥ b)", "relative_intensity": 7, "raman_active": false, "kinetic_energy": "Sc 46%, Ta 34%, S 20%"}, {"frequency_cm-1": 145, "symmetry": "Bu (⊥ b)", "relative_intensity": 50, "raman_active": false, "kinetic_energy": "S 64%, Ta 35%"}, {"frequency_cm-1": 160, "symmetry": "Au (∥ b)", "relative_intensity": 24, "raman_active": false, "kinetic_energy": "S 62%, Sc 34%"}, {"frequency_cm-1": 226, "symmetry": "Bu (⊥ b)", "relative_intensity": 47, "raman_active": false, "kinetic_energy": "Sc 50%, S 49%"}, {"frequency_cm-1": 234, "symmetry": "Ag", "relative_intensity": null, "raman_active": true, "kinetic_energy": "S 100%", "motion": "stretches Sc–S"}, {"frequency_cm-1": 239, "symmetry": "Bg", "relative_intensity": null, "raman_active": true, "kinetic_energy": "S 100%", "motion": "stretches Sc–S"}, {"frequency_cm-1": 258, "symmetry": "Au (∥ b)", "relative_intensity": 22, "raman_active": false, "kinetic_energy": "S 52%, Sc 48%", "motion": "stretches Sc–S"}, {"frequency_cm-1": 264, "symmetry": "Bg", "relative_intensity": null, "raman_active": true, "kinetic_energy": "S 100%", "motion": "stretches Ta–S"}, {"frequency_cm-1": 278, "symmetry": "Bu (⊥ b)", "relative_intensity": 11, "raman_active": false, "kinetic_energy": "S 84%", "motion": "stretches Ta–S"}, {"frequency_cm-1": 307, "symmetry": "Ag", "relative_intensity": null, "raman_active": true, "kinetic_energy": "S 100%"}, {"frequency_cm-1": 316, "symmetry": "Ag", "relative_intensity": null, "raman_active": true, "kinetic_energy": "S 100%"}, {"frequency_cm-1": 328, "symmetry": "Bu (⊥ b)", "relative_intensity": 4, "raman_active": false, "kinetic_energy": "S 59%, Sc 30%", "motion": "stretches Sc–S"}, {"frequency_cm-1": 356, "symmetry": "Bu (⊥ b)", "relative_intensity": 7, "raman_active": false, "kinetic_energy": "S 52%, Sc 39%", "motion": "stretches Sc–S"}, {"frequency_cm-1": 366, "symmetry": "Ag", "relative_intensity": null, "raman_active": true, "kinetic_energy": "S 100%", "motion": "stretches Ta–S"}]}}, "structure": {"cell": {"a": 6.214, "b": 3.538, "c": 5.781, "beta": 90.02}, "sites": [["Sc", "1a", 0, 0, 0], ["Ta", "1e", 0.5, 0.5, 0], ["S", "2m", 0.3451, 0, 0.2476], ["S", "2n", 0.1837, 0.5, 0.755]], "relaxed_in": "r²SCAN+rVV10", "starting_structure": "a calculated one from the Alexandria database"}, "ground_state": {"method": "r²SCAN+rVV10", "program": "dft", "energy_above_hull_meV_per_atom": 18, "magnetic_order": "none"}, "notes_on_the_results": {"notes": ["The mode at 116i cm⁻¹ would give the strongest line if its frequency were real. No line or strength counts as a value, since the structure is unstable.", "The Born charges, as means over directions and each element's atoms, are 3.54 for Sc, 7.42 for Ta and −2.74 for S. A line's dipole needn't follow from the mean Born charges, since their principal values run from 0.86 to 5.97 for Sc, from 3.26 to 11.55 for Ta and from −5.46 to −1.06 for S.", "An imaginary frequency means that in r²SCAN+rVV10 the crystal would distort along that vibration. Moving the atoms along the vibration at 116i cm⁻¹ would lower the space group to P2.", "The remaining notes are on the crystal's structure and ground state.", "In r²SCAN+rVV10, a gap as narrow as this crystal's is often half the real one, or less."]}, "run_times": {"this_property": ["r²SCAN+rVV10 finite-difference Γ-point phonons with their ground state (6 atoms, 288 k-points): 58 s on 16 vCPUs (AMD EPYC).", "r²SCAN DFPT permittivity and Born charges with their ground state (6 atoms, 288 k-points, 1,728-point k-mesh for the density and further k-points of its own for the field's response): 47 s on 16 vCPUs (AMD EPYC).", "Together these used 28 vCPU-minutes."]}}